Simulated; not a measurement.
{"formula": "Li2ZnGe", "space_group": "F-43m", "property": "relaxed structure and ground state", "method": {"name": "optB88-vdW", "program": "VASP 6.6.1", "in_general": "The crystal is relaxed with density functional theory in VASP, a plane-wave PAW code, using optB88-vdW, a nonlocal van der Waals functional, with spin. DFT starts from a learned potential's guess (PET-MAD or PET-OMat) where that lies near the starting structure, and from the starting structure too where the guess goes far. A few collinear magnetic orders are tried wherever a moment survives, and the relaxation keeps the starting symmetry unless such an order lowers it. All this is at 0 K, for perfectly ordered crystals, without zero-point energy, spin–orbit coupling or a Hubbard U. VASP gives the energies, forces and stresses, and our own optimiser moves the atoms and the cell, with the stress corrected for the finite cutoff."}, "values": {"volume_Å3_per_atom": 14.57, "density_g_per_cm3": 4.33, "formation_energy_eV_per_atom": -0.358, "band_gap_eV": 0.06, "least_direct_gap_eV": 0.22, "magnetic_order": "none"}, "structure": {"cell": {"a": 6.154}, "sites": [["Li", "4a", 0, 0, 0], ["Li", "4c", 0.25, 0.25, 0.25], ["Zn", "4b", 0.5, 0.5, 0.5], ["Ge", "4d", 0.75, 0.75, 0.75]], "relaxed_in": "optB88-vdW", "starting_structure": "a measured one from the Crystallography Open Database", "before_relaxation": {"space_group": "F-43m", "cell": {"a": 6.114}, "sites": [["Li", "4a", 0, 0, 0], ["Li", "4c", 0.25, 0.25, 0.25], ["Zn", "4b", 0.5, 0.5, 0.5], ["Ge", "4d", 0.75, 0.75, 0.75]]}}, "measured": ["Measured at an unlisted temperature: a = 6.114 Å (Solid State Sciences 8, 208, 2006; COD 1528672). The relaxed volume is 2.0% larger."], "notes_on_the_results": {"notes": ["Relaxed Li₂ZnGe: space group F-43m, 4 atoms in the primitive cell, 14.57 Å³ per atom, 4.33 g/cm³", "Neighbours: Li1 has 4 Li at 2.66 Å, 4 Ge at 2.66 Å and 6 Zn at 3.08 Å. Li2 has 4 Li at 2.66 Å, 4 Zn at 2.66 Å and 6 Ge at 3.08 Å. Zn has 10 Li (4 at 2.66 and 6 at 3.08 Å) and 4 Ge at 2.66 Å. Ge has 10 Li (4 at 2.66 and 6 at 3.08 Å) and 4 Zn at 2.66 Å.", "Formation energy: −0.358 eV per atom, from bcc Li (space group Im-3m), hcp Zn (space group P6_3/mmc) and Ge (space group Fd-3m).", "Magnetism: no moments survive from a start with parallel spins.", "Band gap (optB88-vdW): 0.06 eV, indirect, from Γ to L. The least direct gap is 0.22 eV, at Γ."]}, "run_times": {"this_calculation": ["VASP, optB88-vdW single point (4 atoms, 5×5×5 k-mesh, spin-polarised, light settings): 13 s on 16 vCPUs (Intel Xeon).", "The learned potential PET-OMat, finite-difference Hessian to precondition DFT's relaxation, 3 runs (4 atoms): 8 to 9 s each on 4 vCPUs (AMD EPYC), summing to 26 s.", "VASP, optB88-vdW relaxation, 3 runs (4 atoms, 3 steps): from 23 s (6×6×6 k-mesh) to 51 s (12×12×12 k-mesh) on 16 vCPUs (AMD EPYC), summing to 1.9 min.", "VASP, optB88-vdW single point with band energies (4 atoms, 9×9×9 k-mesh, bands at 100 k-points): 36 s on 16 vCPUs (AMD EPYC).", "Together these used 45 vCPU-minutes."]}}